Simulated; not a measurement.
{"formula": "CdPdF4", "space_group": "I4/mcm", "property": "effective masses", "method": {"name": "r²SCAN without spin–orbit coupling or phonons, as the bare bands' conductivity masses, averaged over each edge's carriers at 300 K", "program": "The DFT code and BoltzTraP2 26.3.1"}, "notes": ["A carrier's mass is the harmonic mean over directions.", "The distance to the next band is the least at one k-point, among the states within 0.1 eV of the edge.", "Coordinates of k are in the reciprocal axes of the conventional cell.", "The remaining notes are on the crystal's structure and ground state.", "In our tests on compounds of Rh, Ir, Pd, Pt or Au with oxygen or a halogen, the gap in r²SCAN was typically 30 to 50% narrower than HSE06's, which may itself be too wide."], "caution": "Some of these results are doubtful; see the notes after them.", "structure": {"cell": {"a": 5.459, "c": 10.535}, "sites": [["Cd", "4a", 0, 0, 0.25], ["Pd", "4d", 0, 0.5, 0], ["F", "16l", 0.1786, 0.6786, 0.1363]], "relaxed_in": "r²SCAN", "starting_structure": "a calculated one from the Open Quantum Materials Database"}, "values": {"electron_mass_mₑ": 2.8, "electron_masses_by_direction_mₑ": {"in the ab plane": 8.1, "along c": 1.2}, "electron_density_of_states_mass_mₑ": 8.5, "effective_density_of_conduction_states_at_300_K_per_cm3": 6.2e+20, "conduction_bottom_at": "Γ", "distance_to_the_next_conduction_band_eV": 0.0, "hole_mass_mₑ": 11, "hole_masses_by_direction_mₑ": {"in the ab plane": 21, "along c": 6.0}, "hole_density_of_states_mass_mₑ": 15, "effective_density_of_valence_states_at_300_K_per_cm3": 1.4e+21, "valence_top_at": "zone-boundary point k = (0.5, 0.5, 0)", "distance_to_the_next_valence_band_eV": 0.01}, "ground_state": {"method": "r²SCAN", "program": "dft", "energy_above_hull_meV_per_atom": 25, "magnetic_order": "none"}, "notes_on_the_results": {"notes": ["Two bands meet at the conduction bottom, to within 5 meV.", "HSE06 puts the conduction bottom at zone-boundary point k = (0.5, 0.5, 0), so the electrons' masses may differ from these.", "The gap of these bands, 1.42 eV, is well under HSE06's with spin–orbit coupling, 3.32, so their edges may be other states than the real ones, or have other shapes."], "on_the_method": {"known_error": "We have no test on bands as narrow as its holes', whose masses depend strongly on the functional, and whose real carriers often hop as small polarons."}}, "run_times": {"this_property": ["r²SCAN single point with band energies (12 atoms, 75 k-points, bands at 46 k-points): 16 s on 4 vCPUs (Intel Xeon).", "r²SCAN single point with band energies, 4 runs (12 atoms, 75 k-points): from 11 s (bands at 225 k-points) to 34 s (bands at 320 k-points) on 16 vCPUs (Intel Xeon), summing to 75 s.", "BoltzTraP2, band interpolation and Boltzmann transport (12 atoms, 4 bands, 425 irreducible k-points): 9 s on 4 vCPUs (AMD EPYC).", "Together these used 22 vCPU-minutes."]}}